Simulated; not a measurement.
{"formula": "BaLaAuTeSe2", "space_group": "Cmcm", "property": "point defect", "of": {"defect": "V on La's site"}, "method": {"name": "DD-RSH-CAM supercell at one k-point, with the atoms held where r²SCAN+rVV10 left them after a search in PBEsol, and corrected for its size", "program": "VASP 6.6.1, with our DFT code for the band gap and the permittivities, and pydefect 0.10.1 for the correction", "known_error": "Only four levels of V to Ni in semiconductors were checked, which were 0.5 eV from measured ones on average and up to 1.2."}, "notes": ["Charges from +2 to −2 were calculated, in a supercell of 48 atoms whose images lie 9.8 Å apart. There, at one mean-value k-point, away from Γ, VASP relaxed 29 defect structures with PBEsol, and then, with r²SCAN+rVV10, the best at each charge that the defect held. A relaxation stops, often at its first step in the second functional, once it is predicted to gain under 4 meV more in the first or 8 meV in the second, and that gain is counted. One that runs out of steps may have up to 50 meV left. The size correction (after Kumagai and Oba) uses a static permittivity of 12.3 to 19.6 by axis.", "VASP then ran DD-RSH-CAM on six of the defect's structures and on the perfect cell, with the atoms held. Those are the states that were stable in r²SCAN or might become so, with any other spin that lay lowest in PBEsol but that neither of the two could hold, and the hybrid hasn't tested any other charge. The valence-band top is the perfect cell's highest level, moved by r²SCAN's step from its k-point to the true top, and the gap of 1.9 eV is DD-RSH-CAM's by our DFT code. These values leave out spin–orbit coupling, which narrows the ground state's gap by 0.08 eV. DD-RSH-CAM's share of exact exchange falls from 100% at short range to 14% at long range, which is the inverse of the crystal's electronic permittivity, and is half way between at 0.4 Å. Where a band edge is made of d levels whose shell isn't full, DD-RSH-CAM's gap can be far too wide: by 1 to 3 eV in the monoxides from MnO to NiO (Liu et al., 2020, J. Phys.: Condens. Matter 32, 015502). In our tests it is 0.7 eV too wide in TiO₂, whose shell is empty, and in LiCoO₂, whose cobalt has no moment, it is 6.5 eV where HSE06 gives 4.2.", "Only the nearest neighbours are listed, so longer bonds may be left out.", "The remaining notes are on the crystal's structure and ground state.", "The gap in r²SCAN+rVV10 is typically 20 to 30% too narrow, by our tests."], "caution": "Some of these results are doubtful; see the notes after them.", "structure": {"cell": {"a": 4.371, "b": 14.642, "c": 11.563}, "sites": [["Ba", "4c", 0, 0.2272, 0.25], ["La", "4a", 0, 0, 0], ["Au", "4c", 0, 0.5272, 0.25], ["Te", "4c", 0, 0.9084, 0.25], ["Se", "8f", 0, 0.3656, 0.5664]], "relaxed_in": "r²SCAN+rVV10", "starting_structure": "a calculated one from the Open Quantum Materials Database"}, "values": {"host_band_gap_eV": 1.92, "stable_charges": [0, -1], "further_charges_may_be_stable": true, "transition_levels": [{"charges": "0/-1", "above_valence_band_eV": null, "below_conduction_band_eV": null}]}, "ground_state": {"method": "r²SCAN+rVV10", "program": "our DFT code", "energy_above_hull_meV_per_atom": 62, "magnetic_order": "none"}, "notes_on_the_results": {"notes": ["As the Fermi level rises through the gap, the defect's charge goes from 0 to −1. (0/−1) isn't settled: at a charge of 0, a further hole may well be held like the one before it, but this method can't show by how much. It isn't known whether the defect can turn positive.", "Counting from the valence-band top, the study from r²SCAN+rVV10's energies, in HSE06's gap of 1.8 eV, has (+1/0) at 0.02 eV; (0/−1) at 0.56 eV. That puts (+1/0) 1.74 eV and (0/−1) 1.21 eV below HSE06's conduction-band bottom.", "At a charge of −1, with three unpaired electrons and 96% of the atoms' spin on one V, it has 4 Se at 2.84 Å, 2 Te at 2.91 Å and 4 Au at 3.79 to 3.84 Å, where La had 4 Se at 3.04 Å, 2 Te at 3.19 Å and 4 Au at 3.65 Å.", "In DD-RSH-CAM some of the charge is in a band at a charge of +1, 0 and −2, so those are left out.", "Where V has a partly filled d or f shell, its levels are less sure, since its structures and spins come from semilocal functionals, and a hybrid too can misplace such a shell. Much of the conduction-band bottom lies on La, whose 4f levels r²SCAN+rVV10 misplaces, so the defect's levels are less sure than usual.", "These further numbers aren't settled. States at a charge of +1 and 0 aren't counted, since some of the charge is in a band. If they are counted, then by DD-RSH-CAM's own states, at +2, +1, 0, −1 and −2, the metastable (0/−1) lies 0.01 eV above the valence-band top, and (+1/−1) lies 0.15 eV above the valence-band top. The energy of so spread a hole depends on the cell. At its one k-point, the perfect crystal's highest filled level lies 0.10 eV below the valence-band top, and the hole gains up to 0.22 eV by exchange with itself."]}, "run_times": {"this_property": ["Our DFT code, r²SCAN DFPT permittivity and Born charges with their ground state (12 atoms, 80 k-points, further k-points of its own for the field's response): 63 s on 16 vCPUs (AMD EPYC).", "Our DFT code, RPA@r²SCAN dielectric matrix at one q-point with its ground state (12 atoms, 3 k-points, 1,544 empty bands, 150 eV screening cutoff): 46 s on 16 vCPUs (AMD EPYC).", "Our DFT code, DD-RSH-CAM single point (12 atoms, 48 k-points): 5.6 min on 16 vCPUs (Intel Xeon).", "Our DFT code, DD-RSH-CAM's screened stand-in single point with band energies (12 atoms, 48 k-points, bands at 1 k-point): 9.8 min on 16 vCPUs (Intel Xeon).", "Our DFT code, r²SCAN single point, 2 runs (12 atoms): 12 s (24 k-points) and 22 s (120 k-points) on 4 vCPUs (AMD EPYC).", "Our DFT code, r²SCAN single point with band energies (12 atoms, 24 k-points, bands at 57 k-points): 11 s on 16 vCPUs (AMD EPYC).", "Our DFT code, r²SCAN single point with band energies (12 atoms, 24 k-points, bands at 12 k-points): 21 s on 4 vCPUs (AMD EPYC).", "Our DFT code, HSE06 single point with band energies (12 atoms, 48 k-points, bands at 1 k-point): 3.9 min on 16 vCPUs (AMD EPYC).", "Our DFT code, r²SCAN single point with band energies (12 atoms, 81 k-points, bands at 4 k-points): 19 s on 4 vCPUs (AMD EPYC).", "Our DFT code, r²SCAN DFPT Γ-point phonons, permittivity and Born charges with their ground state (12 atoms, 80 k-points, further k-points of its own for the field's response): 1.8 min on 16 vCPUs (AMD EPYC).", "pydefect, finite-size charge corrections, 32 runs: 2 to 4 s each on 4 vCPUs, summing to 82 s.", "Its runs, timed or not, include those on the perfect crystal, and the semilocal search for the defect's structures."]}}